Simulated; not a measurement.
{"formula": "Ti3O3N2", "space_group": "Cmcm", "property": "spin–orbit splittings at the band edges", "method": {"name": "r²SCAN with spin–orbit coupling", "program": "dft", "known_error": "In our tests on 11 semiconductors with no atom heavier than tellurium, r²SCAN's split-off energies were typically 5% under the measured ones (in Carrier and Wei, arXiv:cond-mat/0403409), while its gaps are usually too narrow, and its spin splittings have had only one test against measurement (Sakano et al., arXiv:1205.3005)."}, "notes": ["The bands, and so the gap, were made self-consistent with spin–orbit coupling, with no atom moved.", "The crystal has an inversion, which with time reversal keeps every level twofold, so no band's spins are split.", "Coordinates of k are in the reciprocal axes of the conventional cell.", "The remaining notes are on the crystal's structure and ground state.", "The gap in r²SCAN is typically 20 to 30% too narrow, by our tests."], "structure": {"cell": {"a": 3.813, "b": 9.749, "c": 9.833}, "sites": [["Ti", "4c", 0, 0.1992, 0.25], ["Ti", "8f", 0, 0.1433, 0.5528], ["O", "4c", 0, 0.7511, 0.25], ["O", "8f", 0, 0.0449, 0.118], ["N", "8f", 0, 0.3071, 0.0772]], "relaxed_in": "r²SCAN", "starting_structure": "a calculated one from the Materials Project"}, "values": {"r²SCAN_gap_without_the_coupling_eV": 1.86, "r²SCAN_gap_with_the_coupling_eV": 1.86, "valence_top_at": "Γ", "conduction_bottom_at": "zone-boundary point k = (0, 1, 0)", "valence_spin_splitting_meV": 0, "valence_spin_splitting_coefficient_α_eV_Å": 0, "conduction_spin_splitting_meV": 0, "conduction_spin_splitting_coefficient_α_eV_Å": 0}, "ground_state": {"method": "r²SCAN", "program": "dft", "energy_above_hull_meV_per_atom": 14, "magnetic_order": "none"}, "notes_on_the_results": {"notes": ["Without the coupling, neither edge is a threefold level that lies clear of the other bands, so no split-off energy is given."]}, "run_times": {"this_property": ["r²SCAN+SOC single point with band energies (16 atoms, 48 k-points, with a search for the band edges): 81 s on 16 vCPUs (AMD EPYC)."]}}